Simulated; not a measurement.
{"formula": "Sr(OH)2·H2O", "space_group": "Pmc2_1", "property": "Bader charges", "method": {"name": "r²SCAN+rVV10, with Bader's analysis of the density", "program": "our DFT code", "known_error": "In our tests on over 100 crystals, our DFT code's and VASP's mean charges of an element differed by 0.01 e in the median, and by about 0.3 e at most, in perchlorates, where our DFT code's match a calculation with all the electrons."}, "notes": ["Sites are numbered by element in the order of the structure's list, and are given only where an element's atoms differ by 0.05 e or more.", "A Bader charge is not an oxidation state: in a salt it's usually smaller, and in an alloy it also counts how the atoms share the space.", "Our own script averages the atoms' charges, and gives any maximum of the density on a bond between two like atoms of a non-metal or metalloid to those atoms.", "The remaining notes are on the crystal's structure and ground state.", "The gap in r²SCAN+rVV10 is typically 20 to 30% too narrow, by our tests."], "caution": "The crystal's structure or ground state is in some doubt; see the notes after the results.", "values": {"mean_charges_e": {"Sr": 1.65, "O": -1.32, "H": 0.58}, "charges_of_unlike_sites_e": {"H1": 0.52, "H2": 0.54, "H3": 0.62}, "mean_basin_volumes_Å3": {"Sr": 16.6, "O": 16.2, "H": 2.0}}, "structure": {"cell": {"a": 3.646, "b": 6.117, "c": 6.578}, "sites": [["Sr", "2a", 0, 0.1317, 0], ["O", "2a", 0, 0.2837, 0.3767], ["O", "2b", 0.5, 0.0632, 0.7162], ["O", "2b", 0.5, 0.4425, 0.011], ["H", "2b", 0.5, 0.2029, 0.648], ["H", "2b", 0.5, 0.4696, 0.1556], ["H", "4c", 0.2091, 0.3766, 0.4245]], "relaxed_in": "r²SCAN+rVV10", "starting_structure": "a calculated one from the Materials Project"}, "ground_state": {"method": "r²SCAN+rVV10", "program": "our DFT code", "energy_above_hull_meV_per_atom": 0, "magnetic_order": "none"}, "notes_on_the_results": {"notes": ["The remaining notes are on the crystal's structure and ground state.", "The crystal's relaxation began in space group P2_1 with 16 atoms in the primitive cell, and ended within 0.03 Å of the higher symmetry of space group Pmc2_1.", "Learned potentials relaxed some other structures of this formula and put them higher, and DFT didn't calculate them, so one may still be lower."]}, "run_times": {"this_property": ["Our DFT code, r²SCAN+rVV10 single point with Bader charges (16 atoms, 240 k-points): 11 s on 16 vCPUs (Intel Xeon)."]}}